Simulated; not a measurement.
{"formula": "SrCa3(CO3)4", "space_group": "R32", "property": "band gap under pressure", "method": {"name": "r²SCAN, from cells of slightly less and more volume with the shape and atoms relaxed, at 0 K", "program": "dft", "known_error": "In our tests of r²SCAN on nine mostly stiff crystals without moments, the gap's dE/d ln V was on average 1.0 eV from the measured one and its dE/dP 7 meV per GPa, though a soft crystal's error per GPa can be many times that."}, "notes": ["The remaining notes are on the crystal's structure and ground state.", "The gap in r²SCAN is typically 20 to 30% too narrow, by our tests."], "caution": "Some of these results are doubtful; see the notes after them.", "structure": {"cell": {"a": 10.159, "c": 8.736}, "sites": [["Sr", "3a", 0, 0, 0], ["Ca", "9d", 0.5324, 0, 0], ["C", "3b", 0, 0, 0.5], ["C", "9e", 0.466, 0, 0.5], ["O", "9e", 0.5929, 0, 0.5], ["O", "9e", 0.8735, 0, 0.5], ["O", "18f", 0.0072, 0.2064, 0.8262]], "relaxed_in": "r²SCAN", "starting_structure": "a calculated one from the Alexandria database"}, "values": {"gap_slope_with_pressure_meV_per_GPa": null, "gap_slope_with_log_volume_eV": null, "least_direct_gap_slope_with_log_volume_eV": null, "hydrostatic_bulk_modulus_GPa": 76.1}, "ground_state": {"method": "r²SCAN", "program": "dft", "energy_above_hull_meV_per_atom": 19, "band_gap_eV": 5.55, "magnetic_order": "none"}, "notes_on_the_results": {"notes": ["With 2% less and more volume (steps of 0.02 in ln V), and the shape and atoms relaxed, the pressure changes by +1.59 and −1.45 GPa, which is a bulk modulus of 76.1 GPa. Each 1% of volume changes a by 0.18% and c by 0.64%.", "The r²SCAN gap changes by +44 meV when squeezed and by −53 meV when stretched. Those make no single slope. The squeezed side alone gives a dE/d ln V of −2.21 eV and the stretched side −2.63, and neither counts as a result.", "The least direct gap changes by +83 meV when squeezed and by −113 meV when stretched. Those make no single slope. The squeezed side alone gives a dE/d ln V of −4.14 eV and the stretched side −5.65, and neither counts as a result.", "Its elastic constants didn't settle whether the structure is mechanically stable, and these results are for it with its symmetry kept."]}, "run_times": {"this_property": ["r²SCAN relaxation in a fixed cell, 5 runs (20 atoms, 160 k-points): from 15 s (2 steps) to 28 s (5 steps) on 16 vCPUs (AMD EPYC), summing to 1.7 min.", "r²SCAN single point with band energies, 3 runs (20 atoms, 54 k-points): from 29 s to 34 s (both of those: bands at 34 k-points) on 4 vCPUs (AMD EPYC), summing to 92 s.", "Together these used 33 vCPU-minutes."]}}